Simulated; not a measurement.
{"formula": "Nd2(C2O4)3·6H2O", "space_group": "P-1", "property": "band gap", "method": {"name": "HSE06, without phonons or spin–orbit coupling", "program": "our DFT code"}, "notes": ["Real 4f levels can lie within the gap, and absorb light below it.", "Coordinates of k are in the reciprocal axes of the conventional cell.", "The remaining notes are on the crystal's structure and ground state.", "Nd is calculated as trivalent, with its 4f electrons held in the core, so their moment and levels are left out. Its PAW file is pslibrary's, regenerated with an added f projector that was set by agreement with VASP."], "structure": {"cell": {"a": 5.965, "b": 7.493, "c": 8.815, "alpha": 98, "beta": 99.83, "gamma": 95.86}, "sites": [["Nd", "2i", 0.0082, 0.3133, 0.2929], ["H", "2i", 0.0399, 0.3614, 0.8784], ["H", "2i", 0.2107, 0.6868, 0.2167], ["H", "2i", 0.3567, 0.7418, 1.0107], ["H", "2i", 0.384, 0.9604, 0.2879], ["H", "2i", 0.4161, 0.0928, 0.7971], ["H", "2i", 0.4598, 0.6446, 0.8724], ["C", "2i", 0.0828, 0.0648, 0.9681], ["C", "2i", 0.1214, 0.9809, 0.4867], ["C", "2i", 0.4457, 0.5254, 0.5719], ["O", "2i", 0.0649, 0.6113, 0.2102], ["O", "2i", 0.133, 0.2247, 0.0401], ["O", "2i", 0.152, 0.0012, 0.8481], ["O", "2i", 0.2024, 0.8527, 0.5439], ["O", "2i", 0.2185, 0.0832, 0.4087], ["O", "2i", 0.2308, 0.4889, 0.5545], ["O", "2i", 0.3191, 0.6559, 0.9135], ["O", "2i", 0.4216, 0.4015, 0.3054], ["O", "2i", 0.4223, 0.8725, 0.2058]], "relaxed_in": "r²SCAN+rVV10", "starting_structure": "a measured one from the Crystallography Open Database"}, "values": {"band_gap_eV": 4.92, "gap_type": "indirect", "valence_top_at": "zone-boundary point k = (0.5, 0, 0)", "conduction_bottom_at": "zone-boundary point k = (0, 0.5, −0.5)", "least_direct_gap_eV": 5.06, "least_direct_gap_at": "zone-boundary point k = (−0.5, 0.5, 0.5)"}, "ground_state": {"method": "r²SCAN+rVV10", "program": "our DFT code", "energy_above_hull_meV_per_atom": 30, "band_gap_eV": 3.59, "magnetic_order_without_4f_moments": "none"}, "notes_on_the_results": {"on_the_method": {"known_error": "In our tests on crystals other than halides to which it gave 4 to 6 eV, HSE06 missed 14 measured band gaps by 0.4 eV on average, nearly always too narrow, and 28 edges of absorption by as much, either way."}}, "run_times": {"this_property": ["Our DFT code, HSE06 single point with band energies (38 atoms, 18 k-points, bands at 9 k-points): 4.7 min on 16 vCPUs (AMD EPYC)."]}}